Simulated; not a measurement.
{"material": "A free film of polar orthorhombic (Pca2₁) HfO2 with (111) faces, 6 layers of cations thick, at its crystal's own lattice, with 1 × (OH⁻ added on the polarisation's positive face and H⁺ added on its negative one) in the cell, doped with 1 × (2 Y for Hf and 1 O vacancy) in the cell", "series": ["A free film of HfO2, 6 layers of cations thick, with 4 in each, at its crystal's own lattice, doped with 1 × (2 Y for Hf and 1 O vacancy) in the cell. What changes is the phase and its face.", "A free film of polar orthorhombic (Pca2₁) HfO2 with (111) faces, 6 layers of cations thick, at its crystal's own lattice, with 1 × (OH⁻ added on the polarisation's positive face and H⁺ added on its negative one) in the cell, doped with 1 × (a dopant's neutral group) in the cell. What changes is the dopant.", "A free film of a compound in the phase polar orthorhombic (Pca2₁) with (111) faces, 6 layers of cations thick, at its crystal's own lattice, with 1 × (OH⁻ added on the polarisation's positive face and H⁺ added on its negative one) in the cell, doped with 1 × (2 Y for the host's cation and 1 O vacancy) in the cell. What changes is the compound."], "method": "Plane-wave PAW DFT in VASP 6.6.1, with static nuclei and a 600 eV cutoff, on a neutral periodic film of Hf22Y2O48H2 with 14 Å of vacuum and a dipole correction. It was cut from the crystal's r²SCAN+rVV10 structure (indexed on a cell of 5.225, 5.015 and 5.038 Å at 90.0°, 90.0° and 90.0°), with a face of 7.108 × 7.242 Å at 60.8°. Energies are on a 1×2 k-mesh that is shifted off Γ. Levels are on a 2×2 one with Γ, which can miss a band's edge, and so are HSE06's energies, as differences from r²SCAN+rVV10's. One-shot HSE06 is HSE06's energy and levels on r²SCAN+rVV10's orbitals, without self-consistency. There is no vibrational energy, substrate or electrode. The cell has 24 cation sites, 4 in each layer, so the dopants aren't dilute. At each depth the learned potential PET-MAD, with an electrostatic term of ours, searched their sites and surroundings, from the undoped film's r²SCAN+rVV10 structure. The dopants stay in the named layers of cations, or for an anion beside them, and anything that only balances their charge may lie about a layer further. The middle is only 2 layers under a face's, so it isn't the bulk. It is both central layers, which dopants may share, so the sign of the vacuum's step there can depend on which the search took. The faces' water and hydroxyls start as in the undoped film. Their protons may move, and their O may be replaced or taken, but they weren't otherwise searched again. A vacancy is the undoped film's site that ends empty, so one at an adsorbed water's or hydroxyl's place means that this has filled the vacancy in the lattice. r²SCAN+rVV10 relaxed the lowest few, with every atom free and steps from PET-MAD, and the other functionals' values are single points on the lowest that keeps the phase, or failing that the lowest. For the solution energy the undoped film takes up 2 cations of bixbyite Y2O3 and gives off 2 cations of monoclinic HfO2. By our own mark, a doped film keeps its phase if the bonds of the half of its cations that lie furthest from the dopants are, as vectors, within 0.16 Å of the undoped film's on average.", "known_errors": ["r²SCAN+rVV10's segregation energies, against 4 estimated from annealed surfaces (Y in ZrO2 and Al2O3, Ca in MgO and Mg in Al2O3): 143% off on average (our mark is 50%), and 3 are too large in size; 4 of 4 have the right sign. This missed our marks. Their trends across dopants, and the solution energies, are unchecked.", "The crystals' ionisation energies in HSE06, one-shot or self-consistent, against 9 from photoemission on oxides and GaN: 7% off on average (our mark is 10%), and 3 are too large in size; the changes between them are 71% off (mark 50%), and 24 of 27 go the right way. This missed our marks.", "A search with twice the effort, from another seed, found a lower form, by over 0.05 eV a cell, in 3 of 35 of the dopants' depths that keep their phase. The largest gain was 1.05 eV a cell, or 70% of their mean solution energy.", "With hydrogen on the faces, the levels depend on which of several nearly tied arrangements is lowest. In 33 of our first 94 watered films with several forms, those within 0.1 eV of each other differed by over 0.5 eV in the vacuum's step, and by up to 1.9 eV, or 30% of an ionisation energy.", "In PBEsol, Quantum ESPRESSO's energies for each area differ from VASP's by 1.1% on average, in 82 of our bare films.", "On average over the 348 of our bare HfO2 films that had both, one-shot HSE06 differs from self-consistent HSE06 by 0.3% in the energy for each area, +0.05 eV (+0.6%) in the ionisation energy and +0.13 eV (+2.5%) in the gap.", "Another code, our DFT code, with its own PAW files, puts the polar, antipolar and tetragonal crystals' r²SCAN+rVV10 energies over the monoclinic's within 2.1 meV per cation of VASP's, and within 3.5%.", "A dopant's own empty level may be further off. One-shot gaps are wider than self-consistent ones by 10% in TiO2, 32% in CeO2, and within 5% of them in our other compounds that had both.", "A doped film often has several nearly tied forms, and which is lowest can change the vacuum's step by 1 eV, or as much as its whole size."], "doubts": ["Some of these results are doubtful; see the notes after them."], "thickness_at_the_crystal's_density_nm": 1.76, "the_polarisation's_positive_face": "bottom", "segregation_energy_eV_per_Y": {"about": "The film's energy with the dopants there, over that with them in its middle.", "in the top layer": {"r²SCAN+rVV10": -0.899, "r²SCAN": -0.834, "PBEsol": -0.77, "LDA": -0.798, "one-shot HSE06": -0.785, "methods_agree_on_the_sign": "yes"}, "in the bottom layer": {"r²SCAN+rVV10": -1.314, "r²SCAN": -1.261, "PBEsol": -1.158, "LDA": -1.203, "one-shot HSE06": -1.252, "methods_agree_on_the_sign": "yes"}}, "about_the_edges": "Against the vacuum beside each face. The film's own edges are its last filled and first empty levels, wherever in the film they lie.", "the_undoped_film's_own_edges_eV": {"r²SCAN+rVV10": {"top": {"ionisation_energy": 5.96, "electron_affinity": 1.56}, "bottom": {"ionisation_energy": 6.52, "electron_affinity": 2.12}, "gap": 4.4}, "one-shot HSE06": {"top": {"ionisation_energy": 6.73, "electron_affinity": 1.07}, "bottom": {"ionisation_energy": 7.29, "electron_affinity": 1.63}, "gap": 5.66}}, "about_the_sites": "Coordinations are Hoppe's effective ones, with their weighted bond lengths, and charges are Bader's. A vacancy's place is the undoped film's O site that is left over when the others are paired with the doped film's anions. Those often move so that two or more sites share the vacancy, and another of them, a few Å away, could then as well have been given.", "with_the_dopants": {"in the top layer": {"search": "PET-MAD relaxed 1199 starts, of which 0 left the phase, and r²SCAN+rVV10 relaxed 3. Of PET-MAD's starts, 5 came from the forms that like dopants or hosts take. The others ended +0.03 and +0.09 eV from this one.", "r²SCAN+rVV10_change_in_the_bonds_far_from_them_A": 0.0, "that_change_in_each_layer_from_the_top_A": [0.65, 0.11, 0.02, 0.01, 0.0, 0.0], "solution_energy_eV_per_Y": {"r²SCAN+rVV10": -0.514, "r²SCAN": -0.471, "PBEsol": -0.453, "LDA": -0.533, "one-shot HSE06": -0.465, "methods_agree_on_the_sign": "yes"}, "change_from_the_undoped_film_in_the_top's_vacuum_over_the_bottom's_eV": {"r²SCAN+rVV10": -1.0, "r²SCAN": -1.0, "PBEsol": -0.94, "LDA": -0.95}, "the_film's_own_edges_eV": {"r²SCAN+rVV10": {"top": {"ionisation_energy": 4.96, "electron_affinity": 1.13}, "bottom": {"ionisation_energy": 6.51, "electron_affinity": 2.69}, "gap": 3.83}, "one-shot HSE06": {"top": {"ionisation_energy": 5.73, "electron_affinity": 1.02}, "bottom": {"ionisation_energy": 7.28, "electron_affinity": 2.57}, "gap": 4.71}}, "r²SCAN+rVV10_sites": [{"what": "Y", "depth_under_the_top_layer_A": 0.08, "coordination": 6.1, "bond_A": 2.303, "bader_charge_e": 2.25}, {"what": "Y", "depth_under_the_top_layer_A": -0.11, "distances_to_those_before_A": [3.51], "coordination": 5.5, "bond_A": 2.241, "bader_charge_e": 2.23}, {"what": "O vacancy", "depth_under_the_top_layer_A": -0.22, "distances_to_those_before_A": [3.79, 1.85]}]}, "in the middle": {"search": "PET-MAD relaxed 884 starts, of which 71 left the phase, and r²SCAN+rVV10 relaxed 5. Of PET-MAD's starts, 6 came from the forms that like dopants or hosts take. The others ended +0.03, +0.03, +0.03 and +0.05 eV from this one.", "r²SCAN+rVV10_change_in_the_bonds_far_from_them_A": 0.12, "that_change_in_each_layer_from_the_top_A": [0.08, 0.26, 0.65, 0.62, 0.13, 0.03], "solution_energy_eV_per_Y": {"r²SCAN+rVV10": 0.386, "r²SCAN": 0.363, "PBEsol": 0.317, "LDA": 0.265, "one-shot HSE06": 0.32, "methods_agree_on_the_sign": "yes"}, "change_from_the_undoped_film_in_the_top's_vacuum_over_the_bottom's_eV": {"r²SCAN+rVV10": -0.02, "r²SCAN": -0.02, "PBEsol": -0.03, "LDA": -0.04}, "the_film's_own_edges_eV": {"r²SCAN+rVV10": {"top": {"ionisation_energy": 5.95, "electron_affinity": 1.57}, "bottom": {"ionisation_energy": 6.52, "electron_affinity": 2.14}, "gap": 4.39}, "one-shot HSE06": {"top": {"ionisation_energy": 6.72, "electron_affinity": 1.09}, "bottom": {"ionisation_energy": 7.29, "electron_affinity": 1.66}, "gap": 5.63}}, "r²SCAN+rVV10_sites": [{"what": "Y", "depth_under_the_top_layer_A": 6.0, "coordination": 7.9, "bond_A": 2.349, "bader_charge_e": 2.26}, {"what": "Y", "depth_under_the_top_layer_A": 5.95, "distances_to_those_before_A": [3.54], "coordination": 7.6, "bond_A": 2.344, "bader_charge_e": 2.26}, {"what": "O vacancy", "depth_under_the_top_layer_A": 8.69, "distances_to_those_before_A": [3.4, 3.51]}]}, "in the bottom layer": {"search": "PET-MAD relaxed 1197 starts, of which 0 left the phase, and r²SCAN+rVV10 relaxed 3. Of PET-MAD's starts, 3 came from the forms that like dopants or hosts take. The others ended +0.05 and +0.13 eV from this one.", "r²SCAN+rVV10_change_in_the_bonds_far_from_them_A": 0.0, "that_change_in_each_layer_from_the_top_A": [0.0, 0.0, 0.01, 0.02, 0.1, 0.51], "solution_energy_eV_per_Y": {"r²SCAN+rVV10": -0.929, "r²SCAN": -0.897, "PBEsol": -0.841, "LDA": -0.937, "one-shot HSE06": -0.932, "methods_agree_on_the_sign": "yes"}, "change_from_the_undoped_film_in_the_top's_vacuum_over_the_bottom's_eV": {"r²SCAN+rVV10": 0.92, "r²SCAN": 0.92, "PBEsol": 0.91, "LDA": 0.92}, "the_film's_own_edges_eV": {"r²SCAN+rVV10": {"top": {"ionisation_energy": 6.3, "electron_affinity": 1.56}, "bottom": {"ionisation_energy": 5.94, "electron_affinity": 1.19}, "gap": 4.74}, "one-shot HSE06": {"top": {"ionisation_energy": 7.05, "electron_affinity": 1.25}, "bottom": {"ionisation_energy": 6.69, "electron_affinity": 0.89}, "gap": 5.8}}, "r²SCAN+rVV10_sites": [{"what": "Y", "depth_under_the_top_layer_A": 14.76, "coordination": 6.1, "bond_A": 2.294, "bader_charge_e": 2.25}, {"what": "Y", "depth_under_the_top_layer_A": 14.8, "distances_to_those_before_A": [3.48], "coordination": 5.9, "bond_A": 2.297, "bader_charge_e": 2.26}, {"what": "O vacancy", "depth_under_the_top_layer_A": 16.06, "distances_to_those_before_A": [3.6, 3.42]}]}}, "r²SCAN+rVV10_structure_with_the_dopants_in_the_bottom_layer": {"cell_A": [[7.108, 0.0, 0.0], [3.538, 6.319, 0.0], [0.0, 0.0, 33.1]], "fractional_positions": {"H": "0.6420 0.6180 0.7881; 0.1545 0.9502 0.2119", "O": "0.5946 0.5718 0.7650; 0.0850 0.2784 0.7542; 0.6588 0.1726 0.7473; 0.1406 0.6485 0.7458; 0.4916 0.9514 0.7335; 0.0184 0.9985 0.7090; 0.4808 0.4939 0.6990; 0.8550 0.5833 0.6978; 0.2790 0.2627 0.6743; 0.7465 0.9624 0.6648; 0.3380 0.8556 0.6617; 0.8216 0.3061 0.6576; 0.1512 0.6505 0.6427; 0.6786 0.6761 0.6203; 0.1434 0.1725 0.6109; 0.5245 0.2634 0.6085; 0.9326 0.9469 0.5849; 0.3994 0.6550 0.5772; 0.9986 0.5388 0.5735; 0.4816 0.9915 0.5684; 0.8104 0.3340 0.5540; 0.3400 0.3595 0.5319; 0.8021 0.8528 0.5215; 0.1799 0.9513 0.5197; 0.5890 0.6291 0.4966; 0.0590 0.3398 0.4886; 0.6602 0.2204 0.4846; 0.1414 0.6761 0.4797; 0.4716 0.0176 0.4650; 0.9996 0.0442 0.4426; 0.4616 0.5370 0.4329; 0.8390 0.6337 0.4316; 0.2547 0.3145 0.4084; 0.7246 0.0152 0.3982; 0.3204 0.9033 0.3955; 0.7994 0.3583 0.3912; 0.1293 0.7041 0.3755; 0.6596 0.7206 0.3535; 0.1235 0.2216 0.3465; 0.5004 0.3150 0.3427; 0.9454 0.0121 0.3139; 0.9839 0.5786 0.3108; 0.3900 0.6873 0.3077; 0.4650 0.0304 0.3024; 0.7721 0.4223 0.2650; 0.2838 0.4247 0.2552; 0.8025 0.8581 0.2536; 0.1789 0.9418 0.2405", "Hf": "0.3293 0.3091 0.7316; 0.3343 0.7830 0.7244; 0.8212 0.3291 0.7241; 0.8198 0.8598 0.7228; 0.0134 0.9876 0.6412; 0.9971 0.4770 0.6398; 0.4925 0.5269 0.6360; 0.4784 0.0186 0.6322; 0.6730 0.6680 0.5529; 0.6618 0.1560 0.5496; 0.1491 0.2149 0.5473; 0.1387 0.7021 0.5440; 0.3334 0.3529 0.4649; 0.3206 0.8415 0.4608; 0.8109 0.8985 0.4581; 0.7978 0.3852 0.4553; 0.9939 0.0363 0.3741; 0.9844 0.5203 0.3741; 0.4668 0.5792 0.3693; 0.4573 0.0697 0.3659; 0.6704 0.7141 0.2893; 0.1181 0.7285 0.2770", "Y": "0.1230 0.2401 0.2798; 0.6245 0.2167 0.2787"}}, "notes_on_the_results": {"doubts": ["With the host's own atoms put back, the film with the dopants in the top layer relaxes in PET-MAD to 0.35 eV over the undoped film, so its values probably include a lasting rearrangement of the host or its protons.", "With the host's own atoms put back, the film with the dopants in the bottom layer relaxes in PET-MAD to 0.47 eV over the undoped film, so its values probably include a lasting rearrangement of the host or its protons."]}, "run_times": ["a crystal's r²SCAN+rVV10 relaxation in VASP, with steps from PET-MAD (12 atoms): 430 s on 8 vCPUs (AMD EPYC).", "a search of the faces with the learned potential PET-MAD, 4 runs (72 to 75 atoms): 297 to 777 s each on 16 vCPUs (AMD EPYC, Intel Xeon).", "a film's r²SCAN+rVV10 relaxation in VASP, with steps from PET-MAD, 14 runs (74 to 75 atoms): 922 to 2,111 s each on 16 vCPUs (AMD EPYC, Intel Xeon).", "a search of the dopants' sites with the learned potential PET-MAD, 16 runs (74 atoms): 249 to 632 s each on 32 vCPUs (AMD EPYC, Intel Xeon).", "a search of the dopants' sites with the learned potential PET-MAD, 4 runs (74 atoms): 68 to 149 s each on 8 vCPUs (AMD EPYC, Intel Xeon).", "a film's single points in VASP, in r²SCAN+rVV10, r²SCAN, PBEsol and the LDA, with Bader's charges by critic2, 4 runs (74 to 75 atoms): 1,384 to 1,921 s each on 16 vCPUs (AMD EPYC, Intel Xeon).", "a film's one-shot HSE06 single point in VASP, after one in r²SCAN+rVV10, 4 runs (74 to 75 atoms): 901 to 1,292 s each on 32 vCPUs (AMD EPYC, Intel Xeon).", "a crystal's single points in VASP, in r²SCAN+rVV10, r²SCAN, PBEsol and the LDA, with Bader's charges by critic2 (12 atoms): 207 s on 8 vCPUs (AMD EPYC).", "a crystal's one-shot HSE06 single point in VASP, after one in r²SCAN+rVV10, 2 runs (12 atoms): 135 to 188 s each on 8 vCPUs (AMD EPYC).", "a crystal's r²SCAN+rVV10 relaxation in VASP, with steps from PET-MAD (40 atoms): 1,171 s on 32 vCPUs (AMD EPYC).", "a crystal's single points in VASP, in r²SCAN+rVV10, r²SCAN, PBEsol and the LDA, with Bader's charges by critic2 (40 atoms): 1,337 s on 32 vCPUs (AMD EPYC).", "a crystal's one-shot HSE06 single point in VASP, after one in r²SCAN+rVV10 (40 atoms): 751 s on 16 vCPUs (AMD EPYC).", "a crystal's r²SCAN+rVV10 relaxation in VASP, with steps from PET-MAD (12 atoms): 473 s on 16 vCPUs (AMD EPYC).", "a crystal's single points in VASP, in r²SCAN+rVV10, r²SCAN, PBEsol and the LDA, with Bader's charges by critic2 (12 atoms): 176 s on 16 vCPUs (AMD EPYC)."]}